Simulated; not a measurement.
{"property": "binding energies and charge levels of a defect pair", "host": "diamond", "formula": "C", "space_group": "Fd-3m", "defect": "N on a site of C next to P on a site of C", "symbol": "N_C–P_C", "method": "The defects' values and the gaps are calculated by DFT, and not measured. The main ones are the hybrid HSE06's, with r²SCAN's beside them where those were obtained. The program is the DFT code, a plane-wave PAW code, at 420 eV, with one mean-value k-point in each supercell. In every functional the cell is held at r²SCAN's lattice, and the host's sites and the distances between them are r²SCAN's. At each charge r²SCAN relaxed many starts in the small cell (sites, bonds made or broken, spins and random moves), and the best of those in the main cell. HSE06 then relaxed the best few at the charges that might be stable, with further starts where a carrier might settle on one atom. In the main cell the lowest states' energies add r²SCAN's change from that k-point to a 2×2×2 mesh. Charged cells have Kumagai and Oba's correction (Phys. Rev. B 89, 195205), by our own code, with the static permittivity. Band edges are the perfect crystal's in the same functional, a hybrid's from a coarse mesh plus r²SCAN's change to a fine one, and they aren't shifted to the measured gap. As a check of the size, r²SCAN's lowest structures were relaxed again in the large cell. There is no spin–orbit coupling, dispersion term or vibrational energy. Each run's spin is collinear and fixed. Open shells with no net spin were tried only on dangling bonds in a covalent crystal, or where some moments had turned over by themselves. Holes on separate anions were mostly tried only with parallel spins, so their net spin is undecided.", "known_error": "Against 60 measured levels of pairs, most of them in Si and none a deep one in an oxide, this method's HSE06 missed by 0.09 eV on average and by at most 0.42, so close levels or spins may be in the wrong order, and 14 of the 60 came out metastable or at or beyond a band's edge. Against 18 measured binding energies HSE06 missed by 0.21 eV on average and by at most 0.74, nearly always binding too strongly. Other functionals' values weren't checked against measurements. Levels in wide-gap oxides and nitrides are probably less sure, since they move with the share of exact exchange. The large cell moved about 95% of r²SCAN's levels and bindings by 0.09 eV or less, though it tends to move a layered host's further. Searching 61 defects again, with three times the random moves, found a lower state in HSE06 for 5 of them, by 0.2 to 0.5 eV, and at 7 of 183 stable charges.", "definitions": "The two parts are nearest neighbours of their kinds of site, and an interstitial lies beside its partner or on an atom beside it. A binding energy is the separate parts' energy less the pair's, so it's positive where they attract. At a fixed charge the parts share it in the cheapest way that their counted states allow, which may leave a hole (h⁺) or an electron (e⁻) to the crystal. At a given Fermi level each has its own stable charge, and electrons come and go at that level. A neutral defect is the lowest of its neutral state and its charged ones with their carriers given to the crystal, at the band's edge or self-trapped. Each charge has the lowest sites, shape and spin that were found for it, so a level may join states on unlike sites. Levels are thermodynamic. Stable charges, structures and unlabelled values are HSE06's. A level at or just beyond an edge is of a localised state, and may lie inside the real gap, above all where HSE06's is too narrow. Another functional's values are for the same charges, from its own valence band, and may lie outside its own gap. They're left out where no such state was obtained in it, or its lowest isn't counted. A state isn't counted if a carrier has over 30% of its weight spread on the far half of the atoms, so shallow, hydrogen-like levels are missing, and such a donor or acceptor shows as charged across the gap. Nor is one in which the host breaks down at an extreme charge, by joining its anions with more holes than the parts bring or by further atoms leaving their sites, though most that have a milder charge's shape do count, as do most pairs with v_O at +2. Such states weren't searched in full. A state's energy is its cell's less the perfect cell's, with its electrons exchanged at the valence band's top and no reservoir for its atoms. Its nearest atoms are in Å from its middle. An atom's moment is the spin in its share of the cell, which can be a neighbour's dangling bond's. A small v is a vacancy.", "notes_with_values_in_HSE06_unless_they_name_another_method": [], "band_gap_eV": {"HSE06": 5.3, "r2SCAN": 4.36}, "binding_energies": {"at_fixed_charge": [{"reaction": "N_C(+1) + P_C(+1) → N_C–P_C(+2)", "binding_eV": {"HSE06": -0.74, "r2SCAN": -0.71, "r2SCAN_in_the_large_cell": -0.72}}, {"reaction": "N_C(0) + P_C(+1) → N_C–P_C(+1)", "binding_eV": {"HSE06": 0.63, "r2SCAN": 0.64, "r2SCAN_in_the_large_cell": 0.65}}, {"reaction": "N_C(-1) + P_C(+1) → N_C–P_C(0)", "binding_eV": {"HSE06": 2.23, "r2SCAN": 2.13, "r2SCAN_in_the_large_cell": 2.13}}], "by_fermi_level_in_HSE06": [{"fermi_level": "the valence band's top", "reaction": "N_C(+1) + P_C(+1) → N_C–P_C(+2)", "binding_eV": {"HSE06": -0.74}}, {"fermi_level": "mid-gap", "reaction": "N_C(+1) + P_C(+1) + e⁻ → N_C–P_C(+1)", "binding_eV": {"HSE06": -0.15}}, {"fermi_level": "the conduction band's bottom", "reaction": "N_C(-1) + P_C(0) → N_C–P_C(0) + e⁻", "binding_eV": {"HSE06": 1.75}}], "between_neutral_defects_in_HSE06": {"binding_eV": {"HSE06": 2.46}, "with_their_carriers_in_the_crystal": []}, "further_apart_in_r2SCAN": {"charge": 2, "about": "Some pairings beyond nearest neighbours, on the nearest pair's kinds of site, each relaxed once at its spin, with no search. A negative energy means that it's bound more strongly.", "pairings": [{"sites_apart_Å": 2.52, "energy_above_the_nearest_pair_eV": {"r2SCAN": 0.26}}, {"sites_apart_Å": 2.95, "energy_above_the_nearest_pair_eV": {"r2SCAN": 0.09}}, {"sites_apart_Å": 3.56, "energy_above_the_nearest_pair_eV": {"r2SCAN": -0.03}}]}}, "stable_charges_in_HSE06": [2, 1, 0], "charge_transition_levels": [{"transition": "(+2/+1)", "above_valence_band_eV": {"HSE06": 2.06, "r2SCAN": 1.44, "r2SCAN_in_the_large_cell": 1.42}, "below_conduction_band_in_HSE06_eV": 3.24}, {"transition": "(+1/0)", "above_valence_band_eV": {"HSE06": 2.99, "r2SCAN": 2.56, "r2SCAN_in_the_large_cell": 2.53}, "below_conduction_band_in_HSE06_eV": 2.31}], "parts_alone": {"N_C": {"stable_charges_in_HSE06": [1, 0, -1], "charge_transition_levels": [{"transition": "(+1/0)", "above_valence_band_eV": {"HSE06": 3.44, "r2SCAN": 2.8, "r2SCAN_in_the_large_cell": 2.79}, "below_conduction_band_in_HSE06_eV": 1.87}, {"transition": "(0/-1)", "above_valence_band_eV": {"HSE06": 4.59, "r2SCAN": 4.04, "r2SCAN_in_the_large_cell": 4.01}, "below_conduction_band_in_HSE06_eV": 0.71}]}, "P_C": {"stable_charges_in_HSE06": [1, 0], "charge_transition_levels": [{"transition": "(+1/0)", "above_valence_band_eV": {"HSE06": 4.82, "r2SCAN": 4.09, "r2SCAN_in_the_large_cell": 4.04}, "below_conduction_band_in_HSE06_eV": 0.49}]}}, "states": [{"method": "HSE06, with r²SCAN's change to the finer mesh in its energy", "charge": 2, "stable_for_fermi_levels_eV": [0.0, 2.06], "net_spin_μB": 0, "structure": "One N lies on a 4-fold site of C, with 3 C at 1.55 Å and 1 P at 1.69 Å. One P lies on a 4-fold site of C, with 1 N at 1.69 Å and 3 C at 1.69 Å. Those two atoms are 1.69 Å apart.", "energy_eV": {"HSE06": -634.554}, "of_which_Kumagai_Oba_correction_eV": 1.431, "nearest_atoms": ["N -0.49 0.49 -0.49", "P 0.49 -0.49 0.49", "C -1.34 -0.49 -1.34", "C 0.49 1.34 -1.34", "C -1.34 1.34 0.49", "C -0.52 -1.45 1.45", "C 1.45 0.52 1.45", "C 1.45 -1.45 -0.52"]}, {"method": "HSE06, with r²SCAN's change to the finer mesh in its energy", "charge": 1, "stable_for_fermi_levels_eV": [2.06, 2.99], "net_spin_μB": 1, "structure": "One N lies on a 4-fold site of C, with 2 C at 1.46 Å and 1 P at 1.60 Å. One P lies on a 4-fold site of C, with 1 N at 1.60 Å and 3 C at 1.69 to 1.70 Å. Those two atoms are 1.60 Å apart. Its largest moments, in μB, are 0.61 on C and 0.15 on N.", "energy_eV": {"HSE06": -632.494}, "of_which_Kumagai_Oba_correction_eV": 0.402, "nearest_atoms": ["N -0.41 0.56 -0.41", "P 0.41 -0.56 0.41", "C 0.44 1.26 -1.36", "C -1.36 1.26 0.44", "C 1.40 0.38 1.41", "C -0.58 -1.56 1.37", "C 1.37 -1.56 -0.58", "C -1.53 -0.78 -1.53"], "next_state_found": {"method": "HSE06", "higher_by_eV": {"HSE06": 0.78}, "net_spin_μB": 1, "structure": "One N lies on a 4-fold site of C, with 3 C at 1.50 Å and 1 P at 1.89 Å. One P lies on a 4-fold site of C, with 3 C at 1.68 to 1.69 Å and 1 N at 1.89 Å. Those two atoms are 1.89 Å apart. Its largest moments, in μB, are 0.40 on P and 0.23 on N."}}, {"method": "HSE06, with r²SCAN's change to the finer mesh in its energy", "charge": 0, "stable_for_fermi_levels_eV": [2.99, 5.3], "net_spin_μB": 0, "structure": "One N lies 0.56 Å from a 4-fold site of C, with 2 C at 1.39 to 1.40 Å and 1 P at 1.58 Å. One P lies 0.31 Å from a 4-fold site of C, with 1 N at 1.58 Å and 4 C at 1.72 to 2.22 Å. Those two atoms are 1.58 Å apart.", "energy_eV": {"HSE06": -629.5}, "of_which_Kumagai_Oba_correction_eV": 0, "nearest_atoms": ["N -0.27 0.69 -0.27", "P 0.27 -0.69 0.27", "C 0.53 1.21 -1.29", "C -1.29 1.21 0.53", "C -0.52 -1.69 1.43", "C 1.43 -1.69 -0.52", "C 1.40 0.21 1.40"]}, {"method": "HSE06, with r²SCAN's change to the finer mesh in its energy", "charge": -1, "stable_for_fermi_levels_eV": null, "net_spin_μB": 1, "structure": "One N lies 0.56 Å from a 4-fold site of C, with 2 C at 1.37 to 1.41 Å and 1 P at 1.60 Å. One P lies on a 4-fold site of C, with 1 N at 1.60 Å and 3 C at 1.72 to 1.80 Å. Those two atoms are 1.60 Å apart. Its largest moments, in μB, are 0.29 on P and 0.10 on C.", "energy_eV": {"HSE06": -624.094}, "of_which_Kumagai_Oba_correction_eV": 0.206}, {"method": "HSE06, with r²SCAN's change to the finer mesh in its energy", "charge": -2, "stable_for_fermi_levels_eV": null, "net_spin_μB": 0, "structure": "One N lies 0.71 Å from a 4-fold site of C, with 1 C at 1.27 Å and 1 P at 1.53 Å. One P lies 0.61 Å from a 4-fold site of C, with 1 N at 1.53 Å and 5 C at 1.79 to 2.04 Å. Those two atoms are 1.53 Å apart.", "energy_eV": {"HSE06": -618.489}, "of_which_Kumagai_Oba_correction_eV": 1.085}], "search": {"charges_tried": [-2, -1, 0, 1, 2, 3, 4], "r2SCAN_relaxations_in_the_small_cell": 255, "r2SCAN_relaxations_in_the_main_cell": 20, "HSE06_relaxations": 13}, "host_crystal": {"lattice": "relaxed in r²SCAN", "primitive_cell_Å": ["0.0000 1.7800 -1.7800", "-1.7800 -1.7800 0.0000", "0.0000 1.7800 1.7800"], "atoms_Å": ["C -1.3350 0.4450 -1.3350", "C -0.4450 1.3350 1.3350"], "static_permittivity_in_r2SCAN_xx_yy_zz": [5.8, 5.8, 5.8], "supercells": {"small": {"atoms": 96, "nearest_image_Å": 8.7}, "main": {"atoms": 216, "nearest_image_Å": 10.7, "matrix": [[-3, 0, 3], [-3, 0, -3], [-3, -6, -3]], "k_point": [0.23, -0.23, -0.25]}, "large": {"atoms": 512, "nearest_image_Å": 14.2}}}, "run_times": ["search of many r²SCAN relaxations, four at a time, in the small cell, 11 runs (96 atoms): 220 to 647 s each on 16 vCPUs (AMD EPYC).", "r²SCAN relaxation, in the main cell, 24 runs: 29 to 441 s each on 8 vCPUs (AMD EPYC).", "HSE06 band edges, in the primitive cell (2 atoms): 8 s on 32 vCPUs (AMD EPYC).", "r²SCAN band edges, in the primitive cell, 2 runs (2 atoms): 6 to 27 s each on 32 vCPUs (AMD EPYC).", "HSE06 relaxation, in the main cell, 14 runs: 4 to 16 s each on one H100.", "r²SCAN single point, in the main cell on 2×2×2 k-points, 15 runs: 32 to 100 s each on 16 vCPUs (AMD EPYC, Intel Xeon).", "r²SCAN single point, in the main cell, 5 runs: 23 to 63 s each on 8 vCPUs (AMD EPYC, Intel Xeon).", "r²SCAN relaxation, in the large cell: 44 s on 32 vCPUs (AMD EPYC).", "r²SCAN relaxation, in the large cell, 4 runs: 6 to 11 s each on one H100."]}